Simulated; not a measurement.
{"formula": "PtGeS3", "space_group": "C2/m", "property": "orbital make-up of the electronic states", "method": {"name": "r²SCAN+rVV10, with Löwdin's projections of the states", "program": "our DFT code", "known_error": "In our tests on 61 crystals, our DFT code and VASP agreed within 0.05 eV on a centre and 1 point on a share nine times in ten, but another choice of orbitals often changes a share by 10 to 60% of itself, and typically moves a centre by 0.1 eV, or by 0.3 for an early metal's d and 0.7 for a metal's p."}, "notes": ["Our DFT code projects the states on free atoms' orbitals, made orthogonal by Löwdin's method, and our own script averages over energy, so counts and shares are approximate.", "A shell's centre is the mean energy of the middle 80% of its filled states, over all its element's atoms, and its marks are the means around their 10% and 90% points. Its count includes its share of the bonds, so a formally empty shell has one too.", "Energies are from the valence-band top, and states are counted down to −12 eV, or −17 for Ge 4s, Ge 4p and S 3p. A shell may have gaps between its marks, so its centre is a mean and needn't be a level. Weight in a distant band can pull a mark far out, and the centre too.", "The shares of the highest filled and the lowest empty state are means over any states that are degenerate with them. Those within 0.3 eV can differ, since a flatter band nearby can outweigh that state.", "The rest of the states lies in shells that aren't named, such as most elements' outer s, or in no orbital, as between the atoms. Most metals' empty p shells aren't projected on, so their neighbours' counts and shares take in part of that weight.", "These states are calculated without spin–orbit coupling, which would split Pt 5d.", "The remaining notes are on the crystal's structure and ground state.", "The gap in r²SCAN+rVV10 is typically 20 to 30% too narrow, by our tests."], "structure": {"cell": {"a": 14.324, "b": 3.479, "c": 9.167, "beta": 109.06}, "sites": [["Pt", "4i", 0.1182, 0, 0.4786], ["Ge", "4i", 0.4184, 0, 0.1928], ["S", "4i", 0.1265, 0, 0.9674], ["S", "4i", 0.3242, 0, 0.3469], ["S", "4i", 0.4164, 0, 0.6994]], "relaxed_in": "r²SCAN+rVV10", "starting_structure": "a calculated one from the Alexandria database"}, "values": {"filled_shells": {"Pt 5d": {"electrons_per_atom": 8.7, "centre_eV": -2.58, "lower_mark_eV": -5.7, "upper_mark_eV": -0.8}, "Ge 4s": {"electrons_per_atom": 1.2, "centre_eV": -10.38, "lower_mark_eV": -15.1, "upper_mark_eV": -5.3}, "Ge 4p": {"electrons_per_atom": 2.2, "centre_eV": null, "lower_mark_eV": null, "upper_mark_eV": -2.4}, "S 3p": {"electrons_per_atom": 4.4, "centre_eV": -3.5, "lower_mark_eV": -6.8, "upper_mark_eV": -1.0}}, "shares_within_0.3_eV_of_the_valence_band_top_percent": {"S 3p": 51, "Pt 5d": 43, "Ge 4p": 1, "the rest": 4}, "shares_within_0.3_eV_of_the_conduction_band_bottom_percent": {"S 3p": 42, "Ge 4s": 31, "Pt 5d": 3, "Ge 4p": 3, "the rest": 22}, "shares_of_the_highest_filled_state_percent": {"S 3p": 60, "Pt 5d": 37, "Ge 4p": 1, "the rest": 3}, "shares_of_the_lowest_empty_state_percent": {"S 3p": 41, "Ge 4s": 32, "Ge 4p": 3, "Pt 5d": 2, "the rest": 23}}, "ground_state": {"method": "r²SCAN+rVV10", "program": "our DFT code", "energy_above_hull_meV_per_atom": 52, "magnetic_order": "none"}, "notes_on_the_results": {"notes": ["Part of Ge 4p lies far down, among the s bands, which pull its lower mark down to −13.8 eV, and can pull its centre too, which comes out at −6.72 eV, so neither is given as a value."]}, "run_times": {"this_property": ["Our DFT code, r²SCAN+rVV10 single point with density of states (10 atoms, 192 k-points, 2,023-point k-mesh for the density of states): 32 s on 16 vCPUs (AMD EPYC)."]}}